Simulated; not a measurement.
{"formula": "PbFeP2O7", "space_group": "P2_1/c", "property": "electric field gradients and quadrupole couplings", "method": {"name": "r²SCAN+U (U = 2.5 eV on Fe)", "program": "dft", "known_error": "In our tests on 74 crystals, none a known magnet or with a U, 83 quadrupole couplings lay typically 10% from the measured ones, but small ones can be far off, and in four salts with nearly degenerate d orbitals Fe's Mössbauer splittings were mostly 1.6 to 3 times too large."}, "notes": ["The gradients are for atoms at rest. Vzz is the tensor's principal value of largest size. A coupling is the size of eQVzz/h, for the isotope's tabulated quadrupole moment Q (Stone, IAEA, INDC(NDS)-0833, 2021). A site's number counts its element's sites in the structure's order.", "Spin–orbit coupling is left out, which can move the gradients at and beside Pb. In our tests it moved some heavy elements' by next to nothing, and Bi's in Bi₂Se₃ by over half.", "We haven't compared a gradient at Pb with measurement, so the known error doesn't cover it.", "The gradients are those of the magnetic state, whose order, uneven filling of the orbitals or slight distortion can give a site a gradient or an asymmetry that the structure's symmetry forbids. Where it makes a site's atoms differ, the largest is given. An NQR line leaves out the hyperfine field of that order, which would split it.", "The remaining notes are on the crystal's structure and ground state.", "In our tests on oxides, the gap in r²SCAN with a U missed measured ones by 0.5 eV on average, and was about as often too wide as too narrow.", "With spin–orbit coupling a gap in r²SCAN+U is usually too narrow, so it needn't be nearer the real one than the gap without.", "r²SCAN+U can choose the wrong magnetic order, or give one to a crystal that really has none."], "caution": "The crystal's structure or ground state is in some doubt; see the notes after the results.", "values": {"sites": {"Pb": {"Vzz_1e21_V_per_m2": -11.0, "asymmetry": 0.71}, "Fe": {"Vzz_1e21_V_per_m2": 13.4, "asymmetry": 0.64}, "P1": {"Vzz_1e21_V_per_m2": 5.11, "asymmetry": 0.31}, "P2": {"Vzz_1e21_V_per_m2": 4.69, "asymmetry": 0.2}, "O1": {"Vzz_1e21_V_per_m2": 8.77, "asymmetry": 0.56, "Vzz_axis": "towards a neighbouring P", "isotope": "17O", "quadrupole_coupling_size_MHz": 5.43, "highest_NQR_line_MHz": 1.54}, "O2": {"Vzz_1e21_V_per_m2": 8.22, "asymmetry": 0.35, "Vzz_axis": "towards a neighbouring P", "isotope": "17O", "quadrupole_coupling_size_MHz": 5.09, "highest_NQR_line_MHz": 1.49}, "O3": {"Vzz_1e21_V_per_m2": 13.0, "asymmetry": 0.51, "Vzz_axis": "at 26° to its shortest bond (to P)", "isotope": "17O", "quadrupole_coupling_size_MHz": 8.06, "highest_NQR_line_MHz": 2.31}, "O4": {"Vzz_1e21_V_per_m2": 7.87, "asymmetry": 0.42, "Vzz_axis": "towards a neighbouring P", "isotope": "17O", "quadrupole_coupling_size_MHz": 4.87, "highest_NQR_line_MHz": 1.41}, "O5": {"Vzz_1e21_V_per_m2": 8.15, "asymmetry": 0.39, "Vzz_axis": "towards a neighbouring P", "isotope": "17O", "quadrupole_coupling_size_MHz": 5.05, "highest_NQR_line_MHz": 1.47}, "O6": {"Vzz_1e21_V_per_m2": 9.07, "asymmetry": 0.41, "Vzz_axis": "towards a neighbouring P", "isotope": "17O", "quadrupole_coupling_size_MHz": 5.62, "highest_NQR_line_MHz": 1.63}, "O7": {"Vzz_1e21_V_per_m2": 8.73, "asymmetry": 0.41, "Vzz_axis": "towards a neighbouring P", "isotope": "17O", "quadrupole_coupling_size_MHz": 5.4, "highest_NQR_line_MHz": 1.57}}}, "structure": {"cell": {"a": 5.405, "b": 8.323, "c": 13.858, "beta": 112.07}, "sites": [["Pb", "4e", 0.0654, 0.1745, 0.2788], ["Fe", "4e", 0.4272, 0.1488, 0.6059], ["P", "4e", 0.2013, 0.6997, 0.0176], ["P", "4e", 0.413, 0.5384, 0.6629], ["O", "4e", 0.0688, 0.1708, 0.4747], ["O", "4e", 0.2015, 0.6855, 0.908], ["O", "4e", 0.2809, 0.6157, 0.5489], ["O", "4e", 0.2875, 0.0637, 0.7997], ["O", "4e", 0.2908, 0.621, 0.7331], ["O", "4e", 0.3335, 0.1376, 0.1509], ["O", "4e", 0.4203, 0.5968, 0.0963]], "relaxed_in": "r²SCAN+U (U = 2.5 eV on Fe)", "starting_structure": "a calculated one from the Materials Project"}, "ground_state": {"method": "r²SCAN+U", "program": "dft", "energy_above_hull_meV_per_atom": 0, "magnetic_order": "antiferromagnetic"}, "notes_on_the_results": {"notes": ["By Löwdin's projections, O1's p orbital along the axis of Vzz holds 1.57 electrons, and the two across it 1.78 each on average; O3's p orbital along the axis of Vzz holds 1.48 electrons, and the two across it 1.80 each on average; O6's p orbital along the axis of Vzz holds 1.58 electrons, and the two across it 1.79 each on average. These counts move charge from anions to cations, so they compare only between sites with like neighbours, and to about 0.03 electron. In our tests such counts followed large changes of a gradient, but not always those of about 10%.", "The remaining notes are on the crystal's structure and ground state.", "The electrons with a U may settle in several states, and this is the lowest that a search found in this cell.", "The ground state's band edges weren't searched for again with spin–orbit coupling, so its gap with that may be too wide."]}, "run_times": {"this_property": ["r²SCAN+U single point with electric field gradients (44 atoms, 72 k-points, spin-polarised): 2.8 min on 16 vCPUs (AMD EPYC).", "r²SCAN+U single point (44 atoms, 72 k-points, spin-polarised): 3.0 min on 16 vCPUs (AMD EPYC).", "Together these used 92 vCPU-minutes."]}}